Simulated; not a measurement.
{"formula": "HfTi2SnC", "space_group": "P4/mmm", "property": "orbital make-up of the electronic states", "method": {"name": "r²SCAN, with Löwdin's projections of the states", "program": "our DFT code", "known_error": "In our tests on 61 crystals, our DFT code and VASP agreed within 0.05 eV on a centre and 1 point on a share nine times in ten, but another choice of orbitals often changes a share by 10 to 60% of itself, and typically moves a centre by 0.1 eV, or by 0.3 for an early metal's d and 0.7 for a metal's p."}, "notes": ["Our DFT code projects the states on free atoms' orbitals, made orthogonal by Löwdin's method, and our own script averages over energy, so counts and shares are approximate.", "A shell's centre is the mean energy of the middle 80% of its filled states, over all its element's atoms, and its marks are the means around their 10% and 90% points. Its count includes its share of the bonds, so a formally empty shell has one too.", "Energies are from the Fermi level, and states are counted down to −17 eV. A shell may have gaps between its marks, so its centre is a mean and needn't be a level. Weight in a distant band can pull a mark far out, and the centre too.", "Densities of states are of both spins, and are converged to about 5%, except beside narrow peaks and in dips. Those at the Fermi level are averaged over about 0.1 eV, so beside a steep edge they take in its tail.", "The rest of the states lies in shells that aren't named, such as most elements' outer s, or in no orbital, as between the atoms. Most metals' empty p shells aren't projected on, so their neighbours' counts and shares take in part of that weight.", "These states are calculated without spin–orbit coupling, which would split Hf 5d and Sn 5p."], "caution": "The crystal's structure or ground state is in some doubt; see the notes after the results.", "structure": {"cell": {"a": 4.219, "c": 4.568}, "sites": [["Hf", "1a", 0, 0, 0], ["Ti", "2e", 0, 0.5, 0.5], ["Sn", "1c", 0.5, 0.5, 0], ["C", "1b", 0, 0, 0.5]], "relaxed_in": "r²SCAN", "starting_structure": "a calculated one from the Alexandria database"}, "values": {"filled_shells": {"Hf 5d": {"electrons_per_atom": 3.2, "centre_eV": -2.97, "lower_mark_eV": null, "upper_mark_eV": -0.4}, "Ti 3d": {"electrons_per_atom": 2.9, "centre_eV": -2.18, "lower_mark_eV": -6.0, "upper_mark_eV": -0.4}, "Sn 5s": {"electrons_per_atom": 1.3, "centre_eV": -8.74, "lower_mark_eV": -9.4, "upper_mark_eV": -6.9}, "Sn 5p": {"electrons_per_atom": 3.1, "centre_eV": -3.48, "lower_mark_eV": -5.4, "upper_mark_eV": -2.5}, "C 2p": {"electrons_per_atom": 3.4, "centre_eV": -3.95, "lower_mark_eV": -5.6, "upper_mark_eV": -2.7}}, "states_at_the_fermi_level_per_eV_per_atom": 0.38, "mean_states_per_eV_per_atom_in_ranges_from_the_fermi_level": {"−1.5 to 0 eV": 0.51, "−0.3 to 0 eV": 0.45, "0 to 0.3 eV": 0.76, "0 to 1.5 eV": 0.88}, "shares_at_the_fermi_level_percent": {"Ti 3d": 66, "Hf 5d": 20, "Sn 5p": 3, "C 2p": 3, "the rest": 7}, "states_at_the_fermi_level_per_eV_per_atom_of_its_element": {"Hf 5d": 0.39, "Ti 3d": 0.63, "Sn 5s": 0.005, "Sn 5p": 0.062, "C 2p": 0.055}}, "ground_state": {"method": "r²SCAN", "program": "our DFT code", "energy_above_hull_meV_per_atom": 92, "magnetic_order": "antiferromagnetic"}, "notes_on_the_results": {"notes": ["Part of Hf 5d lies far down, among the s bands, which pull its lower mark down to −7.7 eV, so that isn't given as a value.", "Within 1.5 eV of the Fermi level the density of states, per eV and atom and averaged over about 0.1 eV, is highest (1.18) at +0.70 eV. Within 1.5 eV of the Fermi level it is lowest (0.19) at the lower end of that range.", "The remaining notes are on the crystal's structure and ground state.", "Only some starts reach its moments, and DFT often gives such a metal moments that the real one lacks, so this one's may not be real."]}, "run_times": {"this_property": ["Our DFT code, r²SCAN single point with density of states (10 atoms, 288 k-points, 1,815-point k-mesh for the density of states, spin-polarised): 51 s on 16 vCPUs (AMD EPYC)."]}}